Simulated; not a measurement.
{"formula": "Mg4Au", "space_group": "I4/m", "property": "optical response and colour of a metal", "method": {"name": "r²SCAN", "program": "dft", "known_error": "In our tests on 21 metals, its reflectance near 633 nm missed the measured one by 4 percentage points in the median, but by 19 to 28 in copper, TiN and AuAl₂, and in an earlier test by 38 in VN."}, "notes": ["The spectrum is that of independent particles, without local fields or spin–orbit coupling. The free electrons' damping isn't calculated, but taken as 0.1 eV. The transitions between bands are smeared by 0.1 eV, and their lifetimes, which would smooth peaks and dips, are left out.", "A reflectance is a flat surface's at normal incidence, and the colour is that of its mirror reflection in daylight. They and ε are means over polarisations. The film is free-standing and has that mean ε, and the sunlight is AM1.5G. The sphere is far smaller than the wavelength, and a value for a range is a mean over photon energy. The dip is the lowest clear local minimum from 390 to 750 nm, and its place is only rough.", "r²SCAN puts the filled d bands of Au too high, so any transitions from them begin too low, in a true metal by some tenths of an eV.", "The lowest plasmon is taken as the first energy at which ε₁ rises through zero with an ε₂ under 2, or under 5 if that zero is sharp. The strongest peak of energy loss can lie far higher. Over 8 eV ε₁ often grazes zero, so the plasmon can be many eV wide, and another zero could have counted. Its energy hasn't been tested against measurement."], "structure": {"cell": {"a": 7.7, "c": 3.422}, "sites": [["Mg", "8h", 0.2232, 0.419, 0], ["Au", "2a", 0, 0, 0]], "relaxed_in": "r²SCAN", "starting_structure": "a calculated one from the Alexandria database"}, "values": {"unscreened_plasma_energy_of_free_electrons_eV": 6.64, "polarisation_of_plasmon_and_onset": "none, as they are those of the mean ε", "lowest_plasmon_eV": 10.93, "interband_onset_eV": null, "reflectance_percent": {"450 nm": 85, "550 nm": 83, "633 nm": 81, "650 nm": 81}, "permittivity_at_633_nm": {"ε1": -26, "ε2": 19}, "dip_in_reflectance": {"wavelength_nm": 650, "reflectance_percent": 81}, "interband_ε2": {"0.5 eV": 83, "0.75 eV": 101, "1 eV": 56, "1.25 eV": 38, "1.5 eV": 30, "2 eV": 18, "3 eV": 4.1, "5 eV": 1.1}, "plasmonic_quality_−ε1/ε2_at_633_nm": 1.4, "colour_CIELAB": {"L*": 93, "a*": -1, "b*": -1, "C*": 2}, "sunlight_absorbed_by_an_opaque_piece_percent": 17, "daylight_through_a_10_nm_film_percent": 19, "width_of_hyperbolic_range_eV": 0.0, "absorption_of_a_small_sphere_in_water_um2_per_um3": {"400 to 700 nm": 7.5, "700 to 1350 nm": 2.1}, "mean_interband_ε2_from_800_to_2500_nm": 62}, "ground_state": {"method": "r²SCAN", "program": "dft", "energy_above_hull_meV_per_atom": 87, "magnetic_order": "none"}, "notes_on_the_results": {"notes": ["The free electrons' plasma energy is 6.64 eV (6.6 across c and 6.7 along c). With the transitions between bands, the lowest plasmon lies at 10.93 eV, where the mean ε₁ rises through zero and ε₂, with the free electrons' part, is 0.57.", "Up to 8 eV, the mean ε₂ of the transitions between bands has a local peak of 101 at 0.7 eV. It is already over 1 at 0.3 eV, the lowest energy that is looked at, so no onset is given. A clear window, in which it stays under 1 just above the plasmon, is looked for only where the plasmon lies under 5 eV.", "At 633 nm, depending on the polarisation, it reflects 82% across c and 78% along c, a contrast of 4 points.", "Between 0.5 and 5 eV, a small sphere of it in water absorbs with its most prominent peak at 4.91 eV, where its cross-section for each volume is 474 μm² per μm³ and ε is −3.4 + 0.95i. The sphere's plasmon needs ε₁ near −3.5 and a small ε₂."]}, "run_times": {"this_property": ["r²SCAN single point with independent-particle optics (5 atoms, 648 k-points, 61 bands, k·p interpolation between the k-points): 34 s on 4 vCPUs (Intel Xeon)."]}}